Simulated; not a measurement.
{"formula": "Y6Se5", "space_group": "C2/m", "property": "surface energy and work function", "of": {"face": "(1 0 -1)", "termination": "Y6Se5, with Y6Se5 at 2.84 Å beneath it as cut"}, "method": {"name": "r²SCAN+rVV10 on a slab", "program": "dft", "known_error": "In our r²SCAN tests, work functions were 0.2 eV too low on average and up to 0.7 (37 faces of 16 crystals), and five elements' mean surface energies within 21% of measurement; compounds' are untested."}, "notes": ["The surface stress is rough: in our test on one face of a metal, it went from 0.8 to 1.9 N/m with the mesh and the thickness.", "The cut breaks 10.3 Y–Se (2.84 to 2.86 Å) bonds per nm², for the two new faces together.", "The slab is bare and stoichiometric. A learned potential (PET-OMat) chose its cut and starting positions, from which r²SCAN+rVV10 relaxed it. A reconstruction may have been missed, and no other thickness was tried."], "structure": {"cell": {"a": 6.959, "b": 12.054, "c": 6.958, "beta": 109.66}, "sites": [["Y", "4i", 0.2543, 0, 0.7513], ["Y", "8j", 0.2447, 0.3355, 0.7441], ["Se", "2a", 0, 0, 0], ["Se", "4g", 0, 0.3286, 0], ["Se", "4h", 0, 0.1651, 0.5]], "relaxed_in": "r²SCAN+rVV10", "starting_structure": "a calculated one from the Alexandria database", "slab": {"atoms": 44, "thickness_A": 11.4, "surface_cell": {"a": 8.02, "b": 12.05, "gamma": 90.0}}}, "values": {"surface_energy_J_per_m2": 0.7, "work_function_eV": 2.83, "tensile_surface_stress_averaged_over_directions_N_per_m": 1.7, "outer_atoms_move_out_from_slab_middle_A": {"Y": {"least": -0.38, "greatest": -0.18}, "Se": 0.28}}, "ground_state": {"method": "r²SCAN+rVV10", "program": "dft", "energy_above_hull_meV_per_atom": 10, "magnetic_order": "none"}, "run_times": {"this_property": ["The learned potential PET-OMat, first guess at the structure, which DFT may not use (11 atoms): 8 s on 4 vCPUs (AMD EPYC).", "The learned potential PET-OMat, screening and relaxations of candidate slabs, 3 runs (at most 112 atoms): from 29 s (1 face) to 3.0 min (17 faces) on 16 vCPUs, summing to 4.5 min.", "r²SCAN+rVV10 relaxation in a fixed cell, 4 runs (cell with vacuum): from 62 s (44 atoms, 20 k-points, 5 steps) to 2.0 min (44 atoms, 18 k-points, 5 steps) on 16 vCPUs, summing to 5.2 min.", "r²SCAN+rVV10 single point, 8 runs: from 14 s (11 atoms, 640 k-points) to 1.8 min (44 atoms, 35 k-points, cell with vacuum) on 16 vCPUs, summing to 9.0 min.", "Together these used 5.0 vCPU-hours.", "These runs were for 4 cuts of its faces together."]}}